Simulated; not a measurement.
{"series": "A free film of a compound in the phase non-polar orthorhombic (Pbcn) with (100) faces, 6 layers of cations thick, with its lattice free, bare", "what_changes": "the compound", "about": "These values are gathered from the members' own records, and the series may have further members that aren't given here. A pair of members is compared in the methods that have both. The methods disagree on it if two put it in opposite orders, each by more than any stated margin, and it's otherwise too close to tell if one is within that margin. Signs are counted likewise. A percentage is null where the mean size is within the margin. Agreement between methods doesn't show that they're right.", "quantities": [{"quantity": "the mean surface energy of its two faces, in J/m²", "methods_and_checks": ["Single points, in VASP unless another code is named, on r²SCAN+rVV10 structures that the learned potential PET-MAD searched, at 0 K with static nuclei. One-shot HSE06 is HSE06's energy and levels on r²SCAN+rVV10's orbitals, without self-consistency. r²SCAN+rVV10's bare surface energies, as means over Wulff shapes, against 17 measured on oxides, nearly all by calorimetry on powders: 28% off on average (our mark is 25%), and 7 are too large in size; the changes between them are 79% off (mark 50%), and 37 of 49 go the right way. This missed our marks. The measurements disagree too: monoclinic ZrO2 has 3.45 J/m² by its heat of solution (Radha et al., 2009), and 1.93 by that of adsorbing water (Drazin and Castro, 2015). r²SCAN+rVV10's shifts of the outer atoms, against 18 from diffraction on TiO2, Al2O3, MgO and ZnO: 64% off on average (our mark is 40%), and 12 are too large in size; 16 of 18 have the right sign. This missed our marks. A search with twice the effort, from another seed, found a lower form, by over 0.02 J/m², in 0 of 40 bare films that keep their phase. The largest gain was 0.00 J/m², or 0% of their mean surface energy. The records give the forms so found, but a film with no such start may have missed as much."], "members": [{"member": "HfO2", "note": "It isn't the lowest form, as even at the crystal's own lattice a film that we count as having left this phase lies 0.30 J/m² lower in r²SCAN+rVV10.", "r²SCAN+rVV10": 2.283, "r²SCAN": 2.027, "PBEsol": 1.859, "LDA": 2.101, "one-shot HSE06": 1.86, "HSE06": 1.852}, {"member": "ZrO2", "note": "It has left its phase, as it was cut, and its middle fits the monoclinic (P2₁/c) crystal. ZrO2's free Pbcn crystal isn't quite a minimum in r²SCAN+rVV10. "}, {"member": "Hf0.5Zr0.5O2", "note": "It isn't the lowest form, as even at the crystal's own lattice a film that we count as having left this phase lies 0.35 J/m² lower in r²SCAN+rVV10.", "r²SCAN+rVV10": 2.194, "r²SCAN": 1.942, "PBEsol": 1.786, "LDA": 2.036, "one-shot HSE06": 1.788, "HSE06": 1.783}], "agreement": {"margin": 0.02, "all methods": {"on_each_member's_sign": {"agree": 2, "disagree": 0}, "on_each_pair's_order": {"agree": 1, "disagree": 0}}, "r²SCAN against r²SCAN+rVV10": {"on_each_member's_sign": {"agree": 2, "disagree": 0}, "on_each_pair's_order": {"agree": 1, "disagree": 0}, "mean_difference": -0.254, "mean_absolute_difference_as_percent_of_the_mean_size": 11.3, "mean_absolute_difference_in_changes_between_members_as_percent_of_their_mean_size": 4.5}, "PBEsol against r²SCAN+rVV10": {"on_each_member's_sign": {"agree": 2, "disagree": 0}, "on_each_pair's_order": {"agree": 1, "disagree": 0}, "mean_difference": -0.416, "mean_absolute_difference_as_percent_of_the_mean_size": 18.6, "mean_absolute_difference_in_changes_between_members_as_percent_of_their_mean_size": 18.0}, "LDA against r²SCAN+rVV10": {"on_each_member's_sign": {"agree": 2, "disagree": 0}, "on_each_pair's_order": {"agree": 1, "disagree": 0}, "mean_difference": -0.17, "mean_absolute_difference_as_percent_of_the_mean_size": 7.6, "mean_absolute_difference_in_changes_between_members_as_percent_of_their_mean_size": 27.0}, "one-shot HSE06 against r²SCAN+rVV10": {"on_each_member's_sign": {"agree": 2, "disagree": 0}, "on_each_pair's_order": {"agree": 1, "disagree": 0}, "mean_difference": -0.414, "mean_absolute_difference_as_percent_of_the_mean_size": 18.5, "mean_absolute_difference_in_changes_between_members_as_percent_of_their_mean_size": 19.1}, "HSE06 against r²SCAN+rVV10": {"on_each_member's_sign": {"agree": 2, "disagree": 0}, "on_each_pair's_order": {"agree": 1, "disagree": 0}, "mean_difference": -0.421, "mean_absolute_difference_as_percent_of_the_mean_size": 18.8, "mean_absolute_difference_in_changes_between_members_as_percent_of_their_mean_size": 22.5}}}, {"quantity": "the film's energy over the compound's usual crystal, in meV per cation", "methods_and_checks": ["Single points, in VASP unless another code is named, on r²SCAN+rVV10 structures that the learned potential PET-MAD searched, at 0 K with static nuclei. One-shot HSE06 is HSE06's energy and levels on r²SCAN+rVV10's orbitals, without self-consistency. r²SCAN+rVV10's bare surface energies, as means over Wulff shapes, against 17 measured on oxides, nearly all by calorimetry on powders: 28% off on average (our mark is 25%), and 7 are too large in size; the changes between them are 79% off (mark 50%), and 37 of 49 go the right way. This missed our marks. The measurements disagree too: monoclinic ZrO2 has 3.45 J/m² by its heat of solution (Radha et al., 2009), and 1.93 by that of adsorbing water (Drazin and Castro, 2015). r²SCAN+rVV10's shifts of the outer atoms, against 18 from diffraction on TiO2, Al2O3, MgO and ZnO: 64% off on average (our mark is 40%), and 12 are too large in size; 16 of 18 have the right sign. This missed our marks. A search with twice the effort, from another seed, found a lower form, by over 0.02 J/m², in 0 of 40 bare films that keep their phase. The largest gain was 0.00 J/m², or 0% of their mean surface energy. The records give the forms so found, but a film with no such start may have missed as much."], "members": [{"member": "HfO2", "note": "It isn't the lowest form, as even at the crystal's own lattice a film that we count as having left this phase lies 0.30 J/m² lower in r²SCAN+rVV10.", "r²SCAN+rVV10": 826.0, "r²SCAN": 719.2, "PBEsol": 707.6, "LDA": 834.3, "one-shot HSE06": 640.2, "HSE06": 638.0}, {"member": "ZrO2", "note": "It has left its phase, as it was cut, and its middle fits the monoclinic (P2₁/c) crystal. ZrO2's free Pbcn crystal isn't quite a minimum in r²SCAN+rVV10. ", "r²SCAN+rVV10": 560.7, "r²SCAN": 496.7, "PBEsol": 459.1, "LDA": 523.2, "one-shot HSE06": 465.2, "HSE06": 464.7}, {"member": "Hf0.5Zr0.5O2", "note": "It isn't the lowest form, as even at the crystal's own lattice a film that we count as having left this phase lies 0.35 J/m² lower in r²SCAN+rVV10.", "r²SCAN+rVV10": 808.9, "r²SCAN": 706.6, "PBEsol": 697.2, "LDA": 822.7, "one-shot HSE06": 634.0, "HSE06": 634.3}], "agreement": {"margin": 3.0, "all methods": {"on_each_member's_sign": {"agree": 3, "disagree": 0}, "on_each_pair's_order": {"agree": 3, "disagree": 0}}, "r²SCAN against r²SCAN+rVV10": {"on_each_member's_sign": {"agree": 3, "disagree": 0}, "on_each_pair's_order": {"agree": 3, "disagree": 0}, "mean_difference": -91.0, "mean_absolute_difference_as_percent_of_the_mean_size": 12.4, "mean_absolute_difference_in_changes_between_members_as_percent_of_their_mean_size": 16.1}, "PBEsol against r²SCAN+rVV10": {"on_each_member's_sign": {"agree": 3, "disagree": 0}, "on_each_pair's_order": {"agree": 3, "disagree": 0}, "mean_difference": -111.0, "mean_absolute_difference_as_percent_of_the_mean_size": 15.1, "mean_absolute_difference_in_changes_between_members_as_percent_of_their_mean_size": 6.3}, "LDA against r²SCAN+rVV10": {"on_each_member's_sign": {"agree": 3, "disagree": 0}, "on_each_pair's_order": {"agree": 3, "disagree": 0}, "mean_difference": -5.13, "mean_absolute_difference_as_percent_of_the_mean_size": 2.7, "mean_absolute_difference_in_changes_between_members_as_percent_of_their_mean_size": 19.3}, "one-shot HSE06 against r²SCAN+rVV10": {"on_each_member's_sign": {"agree": 3, "disagree": 0}, "on_each_pair's_order": {"agree": 3, "disagree": 0}, "mean_difference": -152.0, "mean_absolute_difference_as_percent_of_the_mean_size": 20.8, "mean_absolute_difference_in_changes_between_members_as_percent_of_their_mean_size": 34.0}, "HSE06 against r²SCAN+rVV10": {"on_each_member's_sign": {"agree": 3, "disagree": 0}, "on_each_pair's_order": {"agree": 3, "disagree": 0}, "mean_difference": -153.0, "mean_absolute_difference_as_percent_of_the_mean_size": 20.9, "mean_absolute_difference_in_changes_between_members_as_percent_of_their_mean_size": 34.7}}}, {"quantity": "the film's gap, in eV", "methods_and_checks": ["Single points, in VASP unless another code is named, on r²SCAN+rVV10 structures that the learned potential PET-MAD searched, at 0 K with static nuclei. One-shot HSE06 is HSE06's energy and levels on r²SCAN+rVV10's orbitals, without self-consistency. The crystals' ionisation energies in HSE06, one-shot or self-consistent, against 9 from photoemission on oxides and GaN: 7% off on average (our mark is 10%), and 3 are too large in size; the changes between them are 71% off (mark 50%), and 24 of 27 go the right way. This missed our marks. A search with twice the effort, from another seed, found a lower form, by over 0.02 J/m², in 0 of 40 bare films that keep their phase. The largest gain was 0.00 J/m², or 0% of their mean surface energy. The records give the forms so found, but a film with no such start may have missed as much. One-shot gaps are wider than self-consistent ones by 10% in TiO2, 32% in CeO2, and within 5% of them in our other compounds that had both."], "members": [{"member": "HfO2", "note": "It isn't the lowest form, as even at the crystal's own lattice a film that we count as having left this phase lies 0.30 J/m² lower in r²SCAN+rVV10.", "r²SCAN+rVV10": 4.8, "one-shot HSE06": 5.88, "HSE06": 5.8}, {"member": "ZrO2", "note": "It has left its phase, as it was cut, and its middle fits the monoclinic (P2₁/c) crystal. ZrO2's free Pbcn crystal isn't quite a minimum in r²SCAN+rVV10. ", "r²SCAN+rVV10": 3.96, "one-shot HSE06": 5.13, "HSE06": 5.01}, {"member": "Hf0.5Zr0.5O2", "note": "It isn't the lowest form, as even at the crystal's own lattice a film that we count as having left this phase lies 0.35 J/m² lower in r²SCAN+rVV10.", "r²SCAN+rVV10": 4.67, "one-shot HSE06": 5.88, "HSE06": 5.76}], "agreement": {"margin": 0.05, "all methods": {"on_each_member's_sign": {"agree": 3, "disagree": 0}, "on_each_pair's_order": {"agree": 2, "disagree": 0, "too_close_to_tell": 1}}, "one-shot HSE06 against r²SCAN+rVV10": {"on_each_member's_sign": {"agree": 3, "disagree": 0}, "on_each_pair's_order": {"agree": 2, "disagree": 0, "too_close_to_tell": 1}, "mean_difference": 1.15, "mean_absolute_difference_as_percent_of_the_mean_size": 25.8, "mean_absolute_difference_in_changes_between_members_as_percent_of_their_mean_size": 15.5}, "HSE06 against r²SCAN+rVV10": {"on_each_member's_sign": {"agree": 3, "disagree": 0}, "on_each_pair's_order": {"agree": 2, "disagree": 0, "too_close_to_tell": 1}, "mean_difference": 1.05, "mean_absolute_difference_as_percent_of_the_mean_size": 23.4, "mean_absolute_difference_in_changes_between_members_as_percent_of_their_mean_size": 10.7}}}, {"quantity": "the crystal's ionisation energy through the film's faces, as their mean, in eV", "methods_and_checks": ["Single points, in VASP unless another code is named, on r²SCAN+rVV10 structures that the learned potential PET-MAD searched, at 0 K with static nuclei. One-shot HSE06 is HSE06's energy and levels on r²SCAN+rVV10's orbitals, without self-consistency. The crystals' ionisation energies in HSE06, one-shot or self-consistent, against 9 from photoemission on oxides and GaN: 7% off on average (our mark is 10%), and 3 are too large in size; the changes between them are 71% off (mark 50%), and 24 of 27 go the right way. This missed our marks. A search with twice the effort, from another seed, found a lower form, by over 0.02 J/m², in 0 of 40 bare films that keep their phase. The largest gain was 0.00 J/m², or 0% of their mean surface energy. The records give the forms so found, but a film with no such start may have missed as much. One-shot gaps are wider than self-consistent ones by 10% in TiO2, 32% in CeO2, and within 5% of them in our other compounds that had both."], "members": [{"member": "HfO2", "note": "It isn't the lowest form, as even at the crystal's own lattice a film that we count as having left this phase lies 0.30 J/m² lower in r²SCAN+rVV10.", "r²SCAN+rVV10": 8.33, "one-shot HSE06": 9.07, "HSE06": 9.08}, {"member": "ZrO2", "note": "It has left its phase, as it was cut, and its middle fits the monoclinic (P2₁/c) crystal. ZrO2's free Pbcn crystal isn't quite a minimum in r²SCAN+rVV10. "}, {"member": "Hf0.5Zr0.5O2", "note": "It isn't the lowest form, as even at the crystal's own lattice a film that we count as having left this phase lies 0.35 J/m² lower in r²SCAN+rVV10.", "r²SCAN+rVV10": 8.14, "one-shot HSE06": 8.89, "HSE06": 8.9}], "agreement": {"margin": 0.05, "all methods": {"on_each_member's_sign": {"agree": 2, "disagree": 0}, "on_each_pair's_order": {"agree": 1, "disagree": 0}}, "one-shot HSE06 against r²SCAN+rVV10": {"on_each_member's_sign": {"agree": 2, "disagree": 0}, "on_each_pair's_order": {"agree": 1, "disagree": 0}, "mean_difference": 0.745, "mean_absolute_difference_as_percent_of_the_mean_size": 9.0, "mean_absolute_difference_in_changes_between_members_as_percent_of_their_mean_size": 5.3}, "HSE06 against r²SCAN+rVV10": {"on_each_member's_sign": {"agree": 2, "disagree": 0}, "on_each_pair's_order": {"agree": 1, "disagree": 0}, "mean_difference": 0.755, "mean_absolute_difference_as_percent_of_the_mean_size": 9.2, "mean_absolute_difference_in_changes_between_members_as_percent_of_their_mean_size": 5.3}}}, {"quantity": "the mean strain of the free lattice, in per cent", "methods_and_checks": ["Single points, in VASP unless another code is named, on r²SCAN+rVV10 structures that the learned potential PET-MAD searched, at 0 K with static nuclei. One-shot HSE06 is HSE06's energy and levels on r²SCAN+rVV10's orbitals, without self-consistency. It hasn't been checked against measurements. A search with twice the effort, from another seed, found a lower form, by over 0.02 J/m², in 0 of 40 bare films that keep their phase. The largest gain was 0.00 J/m², or 0% of their mean surface energy. The records give the forms so found, but a film with no such start may have missed as much."], "members": [{"member": "HfO2", "note": "It isn't the lowest form, as even at the crystal's own lattice a film that we count as having left this phase lies 0.30 J/m² lower in r²SCAN+rVV10.", "r²SCAN+rVV10": 2.02}, {"member": "ZrO2", "note": "It has left its phase, as it was cut, and its middle fits the monoclinic (P2₁/c) crystal. ZrO2's free Pbcn crystal isn't quite a minimum in r²SCAN+rVV10. ", "r²SCAN+rVV10": -2.39}, {"member": "Hf0.5Zr0.5O2", "note": "It isn't the lowest form, as even at the crystal's own lattice a film that we count as having left this phase lies 0.35 J/m² lower in r²SCAN+rVV10.", "r²SCAN+rVV10": 2.33}]}]}